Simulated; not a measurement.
{"what": "The least recoil energy that knocks F off a surface, as in sputtering and in the ion step of plasma atomic layer etching", "surface": "Si(100)-(2×1), with one H on each dimer atom, then modified (added HF: 6 in the cell, or 5.1 per nm²)", "kick": "It's given to the F atom, along the outward normal.", "series": "Other records change the material, its ending, the modifier, its coverage, the kicked atoms or the angle.", "method": "Born–Oppenheimer molecular dynamics in plane-wave PAW DFT, with r²SCAN in VASP, a cutoff of 400 eV and no dipole correction. It has a shifted 2×2 mesh, Gaussian smearing of 0.08 eV, whose free energy it follows, and the PAW files F, H and Si.", "search": "The kicked atoms are given one common velocity, and the rest start still, at 0 K. Velocity Verlet moves them on VASP's forces, with no thermostat and a time step that keeps each move under about 0.1 Å. As bonds stretch, the electrons are solved again from spin-polarised starts, and a lower state is taken. A trial near the threshold then goes back to about where that state became the lower. The energy that it still gains is added to the outward motion of the kicked atoms and their ligands. A trial ends once the leading atom has turned back, or has come clear, with whatever it carries, by 2.5 Å more than the covalent radii's sum and at least 4 Å, or by 0.8 Å less once it's over the whole slab and pulled by under 0.2 eV/Å. One that does neither in 1.6 ps or 700 steps, or that nears the slab's next image, counts as not leaving. One that is clear counts as leaving if it has energy to spare. That is its kinetic energy along the normal, less the binding that remains and the numerical drift of the total energy, of which a hot molecule, or one with atoms that weren't kicked, is charged only its rise's share. The binding comes from the slab and the fragment calculated apart, each neutral and as it stands. Kicks are tried until one that takes it off and one that doesn't lie within 6%. That assumes that a stronger kick never does less, which can fail where the atom runs into others or can take them with it. Where that seemed likely, a weaker kick was tried too.", "limits": "This is one site and one direction, and counts only the first flight. What leaves is taken to be neutral, and the electrons stay in their lowest state that was found. Their total spin is free to change, which a real flight may be too quick for, and would then cost more. There are no vibrations, which would spread the threshold, and no spin–orbit coupling, which would lower it for a heavy open-shell atom. It isn't the ion energy at which sputtering begins, since an ion passes on only part of its energy, and that has to be turned outwards.", "check_against_measurements": "Three thresholds in r²SCAN were checked against electron-beam damage. A threshold's largest part is the energy to free an atom, which was checked by 24 elements' cohesive energies, without zero-point or spin–orbit terms. In r²SCAN those are a mean of 0.36 eV (6%) off, and the differences between elements 0.51 eV (25%), of which 94% have the right sign. The three thresholds meet the marks that were set beforehand, but those differences miss theirs, of 20%, so a comparison between elemental solids is rough. Its bonds to other elements weren't checked.", "slab": "F₆H₃₀Si₅₆, over 118 Å². The slab was cut from the bulk crystal, with 7 atomic layers and an H-capped back. The lowest 2 layers and their H are held. Of the surface before its modification: This is the flat monohydride, whereas a wafer that was last cleaned in HF is rougher and richer in H. The modified layer is the lowest, in r²SCAN+rVV10 in our DFT code, of those that learned potentials proposed after 10,684 trial structures. A plasma leaves a layer that is less ordered, and often thicker. Its lattice is r²SCAN+rVV10's, from our DFT code. Its free atoms were relaxed in r²SCAN in VASP, to a largest force of 0.04 eV/Å.", "threshold_in_r²SCAN": {"eV": 7.79, "between_eV": [7.583, 8.0], "found": "as the middle of those two kicks, to within 2.7%", "the_F_leaves_just_above_it_as": "F₃Si"}, "the_kicked_atoms": {"about": "In r²SCAN, before the kick. Bonds are judged by distance, up to 1.25 times the covalent radii's sum, but none is counted between a compound's cations, and only one for an H on a non-metal. Bader's charges scatter by about 0.1 e between like atoms, and divide a bond between the host's own atoms unreliably.", "kicked_mass_Da": 19.0, "depth_of_the_F_under_the_highest_atom_Å": 0.48, "bonds_to_the_rest_Å": {"F–Si": [1.59]}, "Bader_charges_e": {"the_kicked_F": -0.84, "mean_of_the_atoms_that_hold_it": {"Si": 2.12}}, "the_slab's_gap_on_these_k_points_eV": 1.88}, "frozen_removal_energy": {"about": "The energy to take the kicked atoms far away with every atom frozen, theirs and the slab's, as single points on the r²SCAN structure. The slab and the free atoms are each neutral, and each the lowest that a few starting spins led to. The other methods start from r²SCAN's electronic states, and only rVV10 has long-range dispersion. Nothing relaxes, so it's more than a desorption energy.", "eV": {"r²SCAN": 6.75, "r²SCAN+rVV10": 6.79, "PBEsol": 7.05, "RPBE": 6.43, "HSE06": 6.61}, "the_methods": "agree that it costs energy", "spread_eV": 0.62, "spread_%_of_r²SCAN's": 9.2, "moments_in_r²SCAN_μB": {"free F": 1, "the slab that is left": 1.0}}, "trials_in_r²SCAN": [{"kick_eV": 6.446, "outcome": "the F turned back", "after_fs": 144, "steps_calculated": 98, "highest_rise_Å": 2.01, "gained_by_changes_of_spin_state_eV": 0.01, "drift_of_the_total_energy_%_of_the_kick": 3.4}, {"kick_eV": 7.188, "outcome": "the F turned back", "after_fs": 160, "steps_calculated": 113, "highest_rise_Å": 2.22, "gained_by_changes_of_spin_state_eV": 0.03, "drift_of_the_total_energy_%_of_the_kick": 3.3}, {"kick_eV": 7.583, "outcome": "the F turned back", "after_fs": 235, "steps_calculated": 168, "highest_rise_Å": 2.56, "gained_by_changes_of_spin_state_eV": 0.04, "drift_of_the_total_energy_%_of_the_kick": 4.5}, {"kick_eV": 8.0, "outcome": "F₃Si leaves", "after_fs": 659, "steps_calculated": 443, "highest_rise_Å": 3.97, "kinetic_energy_along_the_normal_eV": 0.11, "binding_that_remains_eV": 0.04, "spare_eV": 0.07, "gained_by_changes_of_spin_state_eV": 0.01, "drift_of_the_total_energy_%_of_the_kick": -0.2}, {"kick_eV": 8.548, "outcome": "F₃Si comes clear, but would fall back", "after_fs": 489, "steps_calculated": 344, "highest_rise_Å": 3.52, "kinetic_energy_along_the_normal_eV": 0.03, "binding_that_remains_eV": 0.04, "spare_eV": -0.03, "gained_by_changes_of_spin_state_eV": 0.03, "drift_of_the_total_energy_%_of_the_kick": 1.0}, {"kick_eV": 9.018, "outcome": "F leaves", "after_fs": 84, "steps_calculated": 65, "highest_rise_Å": 4.03, "kinetic_energy_along_the_normal_eV": 0.73, "binding_that_remains_eV": 0.55, "spare_eV": 0.14, "gained_by_changes_of_spin_state_eV": 0.04, "drift_of_the_total_energy_%_of_the_kick": 0.4}, {"kick_eV": 9.749, "outcome": "F leaves", "after_fs": 63, "steps_calculated": 48, "highest_rise_Å": 3.85, "kinetic_energy_along_the_normal_eV": 1.86, "binding_that_remains_eV": 0.55, "spare_eV": 1.27, "gained_by_changes_of_spin_state_eV": 0.09, "drift_of_the_total_energy_%_of_the_kick": 0.3}], "the_slowest_flight_that_left": {"about": "In r²SCAN, after the kick of 8.0 eV. The rise, the kinetic energy and the pull are along the normal, for the centre of mass of the kicked atoms with any ligands that hung on them, less any that have broken away. Their moment is that within the PAW spheres, which hold only part of it.", "columns": ["fs", "rise_Å", "kinetic_energy_eV", "the_cell's_potential_energy_eV", "pull_back_eV_per_Å", "moment_μB"], "rows": [[6.15, 0.54, 6.62, 1.31, 3.92, 0.0], [13.2, 1.06, 4.53, 3.0, 3.86, 0.0], [21.69, 1.57, 2.76, 4.27, 3.11, 0.0], [32.19, 2.05, 1.41, 5.25, 2.62, 0.0], [48.69, 2.51, 0.33, 6.04, 2.16, 0.27], [572.19, 3.03, 0.52, 5.78, -0.24, 0.04], [597.69, 3.51, 0.16, 5.04, 0.24, 0.04]], "as_F₃Si_comes_clear": {"angle_from_the_normal_deg": 16, "kinetic_energy_of_its_sideways_motion_eV": 0.01, "kinetic_energy_of_its_rotation_and_vibration_eV": 2.8, "kinetic_energy_of_the_slab_eV": 0.42, "largest_move_of_an_atom_of_the_slab_Å": 2.25}}, "least_energy_of_a_particle_that_could_give_the_kick": {"about": "By the kinematics of one elastic head-on collision, from the r²SCAN threshold. They hold only for one direct hit from behind the atom, as by an electron that has crossed a thin foil, and aren't thresholds for a plasma's ions.", "an_ion_eV": {"He": 13.6, "Ne": 7.8, "Ar": 8.92, "Kr": 12.9, "Xe": 17.6}, "an_electron_keV": 63.5}, "tests_of_the_method": {"The frozen removal energy in r²SCAN on a Γ-centred 3×3 mesh": {"eV": 6.75, "difference_eV": 0.0, "difference_%": 0.0}, "The frozen removal energy in r²SCAN with harder or semicore PAW files at 600 eV": {"eV": 6.77, "difference_eV": 0.02, "difference_%": 0.3}, "The whole search in PBEsol, on the slab relaxed in it at the same lattice": {"eV": 8.97, "difference_eV": 1.18, "difference_%": 15.1, "between_eV": [8.786, 9.269], "what_leaves_instead": "F"}, "The whole search in RPBE, on the slab relaxed in it at the same lattice": {"eV": 6.54, "difference_eV": -1.25, "difference_%": -16.1, "between_eV": [6.446, 6.801]}}, "structure": {"about": "In Å, with atoms counted from 0.", "cell": [[10.872, 0.0, 0.0], [0.0, 10.872, 0.0], [0.0, 0.0, 26.1]], "symbols": ["Si", "Si", "Si", "Si", "Si", "Si", "Si", "Si", "Si", "Si", "Si", "Si", "Si", "Si", "Si", "Si", "H", "H", "H", "H", "H", "H", "H", "H", "H", "H", "H", "H", "H", "H", "H", "H", "Si", "Si", "Si", "Si", "Si", "Si", "Si", "Si", "Si", "Si", "Si", "Si", "Si", "Si", "Si", "Si", "Si", "H", "H", "H", "H", "H", "Si", "Si", "Si", "Si", "Si", "Si", "Si", "Si", "Si", "Si", "Si", "Si", "Si", "Si", "Si", "Si", "Si", "Si", "Si", "Si", "Si", "Si", "H", "H", "H", "F", "H", "F", "F", "H", "H", "H", "Si", "F", "F", "F", "H", "H"], "positions": [[5.436, 5.436, 2.928], [8.154, 8.154, 2.928], [5.436, 0.0, 2.928], [8.154, 2.718, 2.928], [0.0, 5.436, 2.928], [2.718, 8.154, 2.928], [0.0, 0.0, 2.928], [2.718, 2.718, 2.928], [9.513, 6.795, 4.287], [1.359, 9.513, 4.287], [9.513, 1.359, 4.287], [1.359, 4.077, 4.287], [4.077, 6.795, 4.287], [6.795, 9.513, 4.287], [4.077, 1.359, 4.287], [6.795, 4.077, 4.287], [4.63, 4.63, 2.006], [6.242, 6.242, 2.006], [7.348, 7.348, 2.006], [8.959, 8.959, 2.006], [4.632, 10.068, 2.0], [6.239, 0.804, 2.0], [7.35, 1.914, 2.0], [8.957, 3.522, 2.0], [0.804, 6.239, 2.0], [10.068, 4.632, 2.0], [3.522, 8.957, 2.0], [1.914, 7.35, 2.0], [0.806, 0.806, 2.006], [10.066, 10.066, 2.006], [1.912, 1.912, 2.006], [3.524, 3.524, 2.006], [8.151, 5.438, 5.574], [0.0, 8.154, 5.699], [8.16, 0.0, 5.651], [10.869, 2.716, 5.637], [1.386, 6.773, 7.057], [4.038, 9.549, 6.946], [1.387, 1.328, 6.94], [4.051, 4.092, 7.066], [-0.039, 5.392, 8.348], [2.738, 8.204, 8.374], [2.677, 2.662, 8.372], [4.569, 7.293, 9.552], [6.274, 8.991, 9.564], [4.071, 1.332, 9.724], [6.809, 4.108, 9.735], [7.238, 6.379, 12.959], [5.347, 2.807, 11.032], [6.092, 2.059, 12.076], [6.762, 5.298, 13.858], [8.236, 7.214, 13.671], [6.09, 7.224, 12.559], [6.603, 9.291, 10.978], [13.587, 0.001, 5.579], [5.436, 2.715, 5.699], [13.594, -5.438, 5.656], [16.299, -2.714, 5.638], [6.822, 1.326, 7.052], [9.477, 4.108, 6.932], [6.82, -4.109, 6.928], [9.489, -1.332, 7.064], [5.406, -0.04, 8.361], [8.17, 2.771, 8.352], [5.475, -5.395, 8.356], [8.1, -2.749, 8.348], [9.477, -4.102, 9.68], [12.252, -1.315, 9.773], [13.251, 0.999, 13.131], [8.244, -5.491, 11.093], [0.043, 0.041, 8.377], [2.891, -0.126, 11.138], [10.008, 1.889, 9.549], [11.732, 3.58, 9.574], [9.329, 1.224, 11.662], [10.795, -2.696, 11.003], [12.46, 2.225, 12.874], [14.766, -1.162, 11.537], [9.84, -1.876, 11.792], [8.858, 2.358, 12.665], [9.289, -6.409, 11.625], [8.093, 0.227, 11.544], [10.454, 0.416, 12.45], [12.062, 3.915, 10.982], [14.583, 1.407, 13.651], [4.407, 3.743, 11.711], [1.118, 7.051, 12.646], [0.202, 6.232, 13.653], [1.968, 8.06, 13.533], [2.162, 6.012, 12.046], [4.236, 6.938, 10.954], [12.585, 0.138, 14.13]], "held_atoms": [0, 1, 2, 3, 4, 5, 6, 7, 8, 9, 10, 11, 12, 13, 14, 15, 16, 17, 18, 19, 20, 21, 22, 23, 24, 25, 26, 27, 28, 29, 30, 31], "kicked_atoms": [87], "direction_of_the_kick": [0, 0, 1], "moves_of_over_0.2_Å_by_the_end_of_the_trial_at_8.0_eV": {"Si 48": [-0.1, 0.17, -0.09], "H 49": [-0.31, 0.39, 0.15], "H 51": [0.16, 0.0, -0.18], "Si 68": [-0.49, 0.17, -0.19], "Si 75": [0.22, -0.05, -0.07], "H 76": [-0.76, -0.18, -0.48], "H 77": [-0.08, 0.19, 0.24], "H 78": [1.7, -1.43, 0.41], "F 79": [0.09, -0.08, 0.17], "F 81": [-0.41, 0.33, -0.08], "F 82": [-0.48, -0.4, -0.01], "H 84": [-0.73, 0.6, -0.14], "H 85": [-0.17, 0.26, -0.4], "Si 86": [1.13, 1.38, 4.73], "F 87": [0.41, 2.28, 3.94], "F 88": [1.24, 1.71, 4.17], "F 89": [0.21, 2.87, 3.92], "H 91": [-0.42, 0.12, -0.19]}}, "run_times": ["r²SCAN relaxation in VASP (92 atoms): 774 s on 32 vCPUs (Intel Xeon).", "single point in VASP (r²SCAN), 10 runs (88 to 92 atoms): 82 to 663 s each on 32 vCPUs (AMD EPYC, Intel Xeon).", "single points of a free atom or molecule in VASP, in several spin states (r²SCAN), 4 runs (1 to 4 atoms): 45 to 84 s each on 16 vCPUs (AMD EPYC, Intel Xeon).", "a leg of a r²SCAN trajectory in VASP, 38 runs (92 atoms): 571 to 5,180 s each on 32 vCPUs (AMD EPYC, Intel Xeon).", "PBEsol relaxation in VASP (92 atoms): 166 s on 32 vCPUs (AMD EPYC).", "a leg of a PBEsol trajectory in VASP, 9 runs (92 atoms): 1,785 to 4,674 s each on 32 vCPUs (AMD EPYC).", "single point in VASP (PBEsol), 4 runs (88 to 91 atoms): 132 to 349 s each on 32 vCPUs (AMD EPYC).", "single points of a free atom or molecule in VASP, in several spin states (PBEsol), 3 runs (1 to 4 atoms): 35 to 46 s each on 16 vCPUs (AMD EPYC, Intel Xeon).", "RPBE relaxation in VASP (92 atoms): 623 s on 32 vCPUs (AMD EPYC).", "a leg of a RPBE trajectory in VASP, 13 runs (92 atoms): 1,605 to 4,596 s each on 32 vCPUs (AMD EPYC, Intel Xeon).", "single point in VASP (RPBE), 6 runs (88 to 91 atoms): 125 to 184 s each on 32 vCPUs (AMD EPYC, Intel Xeon).", "single points of a free atom or molecule in VASP, in several spin states (RPBE), 6 runs (1 to 4 atoms): 14 to 45 s each on 16 vCPUs (AMD EPYC, Intel Xeon).", "single points in VASP (r²SCAN, r²SCAN+rVV10, PBEsol, RPBE), 2 runs (91 to 92 atoms): 126 to 344 s each on 32 vCPUs (Intel Xeon).", "single points of a free atom or molecule in VASP, in several spin states (r²SCAN, r²SCAN+rVV10, PBEsol, RPBE) (1 atoms): 59 s on 16 vCPUs (AMD EPYC).", "r²SCAN single point in VASP, with Bader's charges by critic2 (92 atoms): 120 s on 32 vCPUs (AMD EPYC).", "single points in VASP (r²SCAN, HSE06), 2 runs (91 to 92 atoms): 771 to 1,570 s each on 32 vCPUs (AMD EPYC, Intel Xeon).", "single points of a free atom or molecule in VASP, in several spin states (r²SCAN, HSE06) (1 atoms): 47 s on 16 vCPUs (AMD EPYC)."]}